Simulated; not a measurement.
{"formula": "BaPdF5", "space_group": "C2/c", "property": "surface energy and band edges", "of": {"face": "(1 0 0)", "termination": "F, with F at 0.55 Å and BaPdF at 1.55 Å beneath it as cut"}, "method": {"name": "r²SCAN on a slab, with HSE06 for the band edges that are marked so", "program": "dft", "known_error": "Magnets with a gap are untested, and on ten faces of other crystals ionisation energies were on average 0.8 eV too low in r²SCAN and 0.4 eV off in HSE06, and up to 1.7 and 1.1 too low."}, "notes": ["The slab was started in the crystal's magnetic order, and no other was tried at the face.", "The band edges are the crystal's own, and leave out the face's states in the gap.", "The moments are sizes, for each element's outermost atoms, however deep those lie. Each is within a sphere whose radius is about 0.4 of its atom's shortest bond, so a change in that bond at the face changes the value by that alone.", "The cut breaks 7.8 Ba–F (2.75 Å) bonds per nm², for the two new faces together.", "The slab's atoms weren't shaken in DFT, so any distortion that orders the orbitals at the face may have been missed. In our tests with a U on six faces whose ions have a choice of orbitals, shaking lowered two surface energies, by 12 and 23%.", "The slab is bare and stoichiometric. A learned potential (PET-OMat) chose its cut and starting positions, from which r²SCAN relaxed it, with its middle held. A reconstruction may have been missed.", "The remaining notes are on the crystal's structure and ground state.", "r²SCAN can choose the wrong magnetic order, or give one to a crystal that really has none."], "caution": "Some of these results are doubtful; see the notes after them.", "values": {"surface_energy_J_per_m2": null, "ionisation_energy_eV": 7.84, "electron_affinity_eV": 6.63, "ionisation_energy_hse06_eV": 9.05, "electron_affinity_hse06_eV": 6.11, "gap_at_face_eV": 0.82, "filled_surface_states_above_valence_top_eV": 0.39, "tensile_surface_stress_averaged_over_directions_N_per_m": 1.1, "outer_atoms_move_out_from_slab_middle_A": {"F": {"least": -0.41, "greatest": -0.03}}, "moment_within_spheres_of_topmost_atoms_μB": {"Pd": 0.46}, "their_moment_within_spheres_in_the_crystal_μB": {"Pd": 0.45}}, "structure": {"cell": {"a": 8.853, "b": 5.747, "c": 8.896, "beta": 114.31}, "sites": [["Ba", "4e", 0, 0.4901, 0.25], ["Pd", "4a", 0, 0, 0], ["F", "4e", 0, 0.9824, 0.25], ["F", "8f", 0.1242, 0.2919, 0.5508], ["F", "8f", 0.1924, 0.194, 0.1148]], "relaxed_in": "r²SCAN", "starting_structure": "a calculated one from the Alexandria database", "slab": {"atoms": 70, "thickness_A": 20.2, "surface_cell": {"a": 5.75, "b": 8.9, "gamma": 90.0}}}, "ground_state": {"method": "r²SCAN", "program": "dft", "energy_above_hull_meV_per_atom": 15, "magnetic_order": "antiferromagnetic"}, "notes_on_the_results": {"notes": ["Relaxed in a learned potential, the crystal would itself distort in this face's cell. That may have lowered the surface energy by up to 0.02 J/m², so it isn't given as a value. The slab's free planes may have distorted too, so its other values are less sure.", "Relaxing moves F atoms by up to 1.5 Å, so the values are of a face that has rearranged, and may no longer end as it was cut.", "The remaining notes are on the crystal's structure and ground state.", "Another structure of this formula, one built by analogy with a form of HgPdF₅, in space group P-1, lies 13 meV per atom below the crystal.", "Without a U, the gap in r²SCAN of a compound with moments on an open d shell can be several times too narrow."]}, "run_times": {"this_property": ["The learned potential PET-OMat, first guess at the structure, which DFT may not use (14 atoms): 14 s on 4 vCPUs (AMD EPYC).", "The learned potential PET-OMat, screening and relaxations of candidate slabs, 3 runs (at most 96 atoms): from 2.1 min (1 face) to 7.8 min (13 faces) on 16 vCPUs (AMD EPYC), summing to 14 min.", "r²SCAN relaxation in a fixed cell, 7 runs (spin-polarised, cell with vacuum): from 52 s (42 atoms, 8 k-points, 8 steps) to 14 min (112 atoms, 21 k-points, 9 steps) on 16 vCPUs, summing to 27 min.", "r²SCAN single point, 3 runs: from 32 s (14 atoms, 192 k-points) to 2.1 min (42 atoms, 20 k-points, spin-polarised, cell with vacuum) on 4 vCPUs, summing to 4.4 min.", "r²SCAN single point, 8 runs: from 18 s (14 atoms, 192 k-points, spin-polarised) to 17 min (112 atoms, 40 k-points, spin-polarised, cell with vacuum) on 16 vCPUs (AMD EPYC), summing to 26 min.", "r²SCAN single point with band energies, 2 runs (spin-polarised, cell with vacuum): 3.2 min (70 atoms, 20 k-points, bands at 29 k-points) and 17 min (112 atoms, 40 k-points, bands at 22 k-points) on 16 vCPUs (AMD EPYC).", "r²SCAN single point with band energies (14 atoms, 48 k-points, bands at 1 k-point, spin-polarised): 22 s on 4 vCPUs (AMD EPYC).", "HSE06 single point with band energies (14 atoms, 48 k-points, bands at 5 k-points, spin-polarised): 59 s on 16 vCPUs (AMD EPYC).", "HSE06 single point, 2 runs (spin-polarised, cell with vacuum): 2.6 min (42 atoms, 6 k-points) and 23 min (70 atoms, 8 k-points) on 16 vCPUs (AMD EPYC).", "Together these used 31 vCPU-hours.", "These runs were for 3 cuts of its faces together."]}}